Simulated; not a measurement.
{"step": "Ir(PF3)* → Ir* + PF3*", "covered_by": "Si*, 26 in the cell, or 16.5 a nm²", "face": "IrSi(011)", "about": "Part of a network of reactions for the thermal atomic layer deposition of IrSi on itself. The slab was cut from the crystal at rev-vdW-DF2's lattice (a = 5.556, b = 3.295, c = 6.265 Å), and is 7.4 Å thick, with its lowest 50% of atoms held and Si outermost. In rev-vdW-DF2 it had the lowest surface energy, by only 1 to 3%, of 38 endings of 9 low-index faces that aren't polar, each in its smallest cell, at chemical potentials midway between those of the film's equilibria with its two neighbouring solids. In rev-vdW-DF2's tests of this slab with Cl, CO and an adatom, a finer k-mesh than the energies' moved an energy of adsorption by up to 0.03 eV (1.6%), and more held layers by 0.07 eV (4.1%), where the percentages are of those energies' mean size.", "method": "Plane-wave PAW DFT in our DFT code. rev-vdW-DF2 made the structures and vibrations, from starts that learned potentials proposed, and r²SCAN+rVV10, optB88-vdW and RPBE are single points on those structures. optB88-vdW is close kin to rev-vdW-DF2, so their agreement shows little. RPBE has no dispersion, so it binds large fragments too weakly, to the slab and to each other. A star marks what is adsorbed. Energies are electronic, with no zero-point energy unless they say so. PET-MAD ran with D3 dispersion. The slab is Ir48Si48, with its lowest 48 atoms held, in a cell of 1.57 nm² by 27.5 Å, with a dipole correction. Its k-mesh is 2×2 shifted for structures and 2×2 shifted for energies, which are extrapolated from a Gaussian smearing of 0.2 eV. Each energy had a search for lower electronic states. rev-vdW-DF2's also tested for a magnet, and the other methods have spin only where it found one. In a bond or a structure the slab's atoms are marked (s) and the layer's (l), and z is from the slab's highest atom under the layer alone. Atoms count as bonded within 1.22 times the sum of their covalent radii plus 0.1 Å, and hollows of different stacking aren't told apart. Wavenumbers are with the slab held still, so by the reduced mass the stretch of a bond to one of its atoms is too low, by up to about half where that atom is much the lighter. The layer is held still too, so the stretch of a heavy atom's bond to one of its light atoms can be several times too low. The layer serves as the surface. Its atoms stay near their places in the lowest arrangement found in which all touch the slab, and none of the slab's moves by over about 1.8 Å. Each energy is taken against that layer alone. Whatever the equation names is added to the whole layer. Whether such a layer would form, or last at a process's temperature, isn't tested here. Each reactant and product is at its lowest found, in a cell of its own with the whole layer.", "the_layer_alone_in_rev-vdW-DF2": {"copies_by_their_bonds": {"Si to 1 Si": 8, "Si to 1 Ir and 1 Si": 7, "Si to 2 Ir and 1 Si": 5, "Si to 1 Ir and 2 Si": 4, "Si to 2 Ir": 1, "no bond to the slab": 1}, "contacts_of_bonding_length_between_copies": {"Si–Si": 40}}, "search": "The learned potential PET-MAD began 18 scans and 40 guesses with the bonds half made, and refined the lowest. DFT tried 4 of its lowest paths, and a lower one may exist. Moves between sites are taken to be faster than the step.", "known_errors": ["Against 15 barriers of small molecules on Ru, Rh, Ir and NiAl, derived from measurements (three are those of functionals that match molecular beams, one of them RPBE), the mean absolute error was 0.41 eV (46% of the mean size) in rev-vdW-DF2, 0.50 (55%) in r²SCAN+rVV10, 0.35 (39%) in optB88-vdW and 0.16 (18%) in RPBE. On average rev-vdW-DF2 put the 7 from the gas 0.56 eV (77%) too low, the 5 splittings on the surface 0.29 eV (31%) too low and the 3 recombinations 0.28 eV (22%) too high. In rev-vdW-DF2, 29 differences between them of over 0.2 eV (0.87 on average) were 58% off, and 86% had the right sign. So rev-vdW-DF2 missed our pass mark (0.2 eV and 25%, with differences under 50% off and 85% right in sign). RPBE met it. Trends between faces are barely tested. No measured case had a halogen, a precursor or a large ligand, or was on Mo or a silicide.", "In all 26 whole reactions that were checked against tabulated enthalpies (of metal halides, carbonyls and RuO₄), all four methods put the way from the gaseous precursor to the film too far uphill, by a mean 1.6 to 1.9 eV a molecule (47% to 57% of the mean size). Their spread doesn't show this error, and how it's shared among the steps is unknown.", "That check is of clean faces. Among spectators only two values were checked, water's binding among O on Ru and CO's barrier to burning among O on Rh (with 0.44 of a layer, against the measured 0.5), and the mean absolute error was 0.18 eV (20% of the mean size) in rev-vdW-DF2, 0.33 (37%) in r²SCAN+rVV10, 0.18 (21%) in optB88-vdW and 0.27 (30%) in RPBE. These are too few for a pass.", "A lower arrangement may exist. A fragment that is no step's reactant has seldom had such a start.", "Of 161 random states and tops on covered faces, a search twice as long from another seed found one lower by over 0.1 eV for 29 (18%), by 1.12 eV at most, and only a higher one for 25. It found one for 1 of the 2 that had none.", "In 14 random cases with no spin in the narrower cells, VASP's r²SCAN+rVV10 gave the saddles' heights over their two ends within 0.008 eV of this program's on average (1.0% of their mean size), and 0.04 eV at worst."], "outcome": "On the lowest proposed path DFT couldn't converge this step's saddle, so the barrier is only an estimate, which may be too high or too low. The top is no stationary point: DFT relaxed it with its reacting coordinates held where PET-MAD's path was highest, and with springs on any other bond within the adsorbate that was about to part. ", "top_above_the_reactants_eV": {"clean": {"rev-vdW-DF2": 1.81, "r²SCAN+rVV10": 1.99, "optB88-vdW": 1.79, "RPBE": 2.06}}, "top_above_the_products_eV": {"clean": {"rev-vdW-DF2": 0.9, "r²SCAN+rVV10": 0.99, "optB88-vdW": 0.91, "RPBE": 1.05}}, "reaction_energy_eV": {"covered": {"rev-vdW-DF2": 0.83, "r²SCAN+rVV10": 1.06, "optB88-vdW": 0.72, "RPBE": 1.01, "range": "0.34 eV, 38% of their mean size (0.34 eV without RPBE)", "signs": "agree"}, "clean": {"rev-vdW-DF2": 0.9, "r²SCAN+rVV10": 1.0, "optB88-vdW": 0.87, "RPBE": 1.01}}, "in_rev-vdW-DF2": {"apart": {"Ir(PF3)*": "Ir to 5 Si", "Ir*": "Ir to 6 Si", "PF3*": "no bond to the slab"}, "at_the_top": {"bonds_to_the_slab_Å": {"Ir1–Si(l)": [2.27, 2.28, 2.41, 2.44, 2.48]}, "own_bonds_Å": {"F2–P3": 1.59, "P3–F4": 1.6, "P3–F5": 1.59}, "bader_charge_e": -1.72, "bader_charges_e": {"Ir1": -1.66, "F2": -0.8, "P3": 2.33, "F4": -0.8, "F5": -0.79}, "work_function_eV": {"the_layer_alone": 4.77, "with_it": 4.98}, "wavenumbers_cm-1": "20i 21 28 33 44 56 129 136 153 318 321 446 780 787 808", "structure_Å": "Ir1 0.00 0.00 2.64; F2 3.92 3.28 5.78; P3 2.83 4.10 4.94; F4 3.27 5.56 5.40; F5 1.61 3.92 5.95; Si(l) 1.96 0.91 1.42; Si(l) -2.29 0.13 3.38; Si(l) -1.09 -1.18 1.04; Si(l) 2.00 -1.39 2.54; Si(l) -0.49 1.93 1.53"}}, "notes": ["PF3* is bound differently on the clean face (P to 1 Ir), so the two faces' values are of unlike states."], "doubts": ["Some of these results are doubtful; see the notes after them."], "notes_on_the_results": {"doubts": ["Ir(PF3)* moves distant atoms of the slab or the layer by up to 0.61 Å, so its energy may include a change of the face itself.", "Ir* moves distant atoms of the slab or the layer by up to 0.57 Å, so its energy may include a change of the face itself.", "The top moves an atom of the slab or the layer by 1.09 Å, so it doesn't simply lie on the face as that was cut."]}, "run_times": ["a search for a fragment's layers with the learned potential PET-MAD (132 atoms): 5,184 s on 16 vCPUs (AMD EPYC).", "anneals by molecular dynamics, and relaxations with a learned potential, and not DFT (122 atoms): 131 s on one shared H100.", "relaxations with a learned potential, and not DFT (122 atoms): 2 s on one shared H100.", "rev-vdW-DF2 relaxation of a slab in our DFT code, 5 runs (122 atoms): 111 to 231 s each on 16 vCPUs (AMD EPYC).", "rev-vdW-DF2 single point on a slab in our DFT code, with a search for lower electronic states, 4 runs (122 to 127 atoms): 140 to 504 s each on 16 vCPUs (AMD EPYC, Intel Xeon).", "a search for a fragment's poses with the learned potential PET-MAD (127 atoms): 1,373 s on 16 vCPUs (Intel Xeon).", "a search for a step's saddles with the learned potential PET-MAD (127 atoms): 1,640 s on 16 vCPUs (Intel Xeon).", "rev-vdW-DF2 search for a saddle and its ends in our DFT code, with the learned potential PET-MAD choosing the steps (127 atoms): 2,707 s on 16 vCPUs (AMD EPYC).", "r²SCAN+rVV10 single point on a slab in our DFT code, with a search for lower electronic states, 2 runs (122 to 127 atoms): 184 to 224 s each on 16 vCPUs (AMD EPYC).", "optB88-vdW single point on a slab in our DFT code, with a search for lower electronic states, 2 runs (122 to 127 atoms): 60 to 96 s each on 16 vCPUs (AMD EPYC, Intel Xeon).", "RPBE single point on a slab in our DFT code, with a search for lower electronic states, 2 runs (122 to 127 atoms): 45 to 109 s each on 16 vCPUs (AMD EPYC, Intel Xeon).", "rev-vdW-DF2 force constants of an adsorbate by finite differences in our DFT code (127 atoms): 970 s on 16 vCPUs (Intel Xeon)."]}